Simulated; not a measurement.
{"formula": "C6H16Br4N2Pb", "space_group": "P2_1/c", "property": "effective masses", "method": {"name": "r²SCAN+rVV10 without spin–orbit coupling or phonons, as the bare bands' conductivity masses, averaged over each edge's carriers at 300 K", "program": "The DFT code and BoltzTraP2 26.3.1", "known_error": "Without spin–orbit coupling, masses in compounds of Tl, Pb, Bi, Po or At can be far off, and in our tests on two lead chalcogenides were about four times the measured ones or more."}, "notes": ["The layers lie in the bc plane.", "A carrier's mass is the harmonic mean over directions.", "The distance to the next band is the least at one k-point, among the states within 0.1 eV of the edge.", "Spin–orbit coupling on its heavy atoms can change the masses markedly.", "Values are capped at 50 mₑ. A heavier mass is only rough, and the interpolation's noise can make it far too light.", "Coordinates of k are in the reciprocal axes of the conventional cell.", "The remaining notes are on the crystal's structure and ground state.", "Without spin–orbit coupling, the gap in r²SCAN+rVV10 of a halide of Tl or Pb is typically about 10% too narrow.", "With spin–orbit coupling a gap in r²SCAN+rVV10 is usually too narrow, so it needn't be nearer the real one than the gap without."], "caution": "Some of these results are doubtful; see the notes after them.", "structure": {"cell": {"a": 12.069, "b": 7.738, "c": 8.389, "beta": 105.53}, "sites": [["N", "4e", 0.2146, 0.0053, 0.6688], ["H", "4e", 0.1426, 0.5479, 0.0897], ["H", "4e", 0.2023, 0.4792, 0.2853], ["H", "4e", 0.2245, 0.1288, 0.6259], ["H", "4e", 0.3055, 0.732, 0.2195], ["H", "4e", 0.3503, 0.0245, 0.4593], ["H", "4e", 0.4185, 0.6864, 0.0113], ["H", "4e", 0.4297, 0.1235, 0.7529], ["H", "4e", 0.5022, 0.5836, 0.3087], ["Pb", "2a", 0, 0, 0], ["C", "4e", 0.3164, 0.6021, 0.1785], ["C", "4e", 0.3817, 0.5731, 0.0531], ["C", "4e", 0.4305, 0.5143, 0.2295], ["Br", "4e", 0.0513, 0.6837, 0.827], ["Br", "4e", 0.2512, 0.0879, 0.0683]], "relaxed_in": "r²SCAN+rVV10", "starting_structure": "a measured one from the Crystallography Open Database"}, "values": {"electron_mass_mₑ": 0.51, "electron_masses_by_direction_mₑ": {"along b": 0.33, "along c": 0.36, "normal to the bc plane": "over 50"}, "electron_mass_within_layers_mₑ": 0.34, "electron_density_of_states_mass_mₑ": 1.1, "effective_density_of_conduction_states_at_300_K_per_cm3": 2.7e+19, "conduction_bottom_at": "zone-boundary point k = (0.5, 0, 0)", "distance_to_the_next_conduction_band_eV": 0.31, "hole_mass_mₑ": 0.64, "hole_masses_by_direction_mₑ": {"along c": 0.42, "along b": 0.44, "normal to the bc plane": "over 50"}, "hole_mass_within_layers_mₑ": 0.43, "hole_density_of_states_mass_mₑ": 1.2, "effective_density_of_valence_states_at_300_K_per_cm3": 3.2e+19, "valence_top_at": "zone-boundary point k = (0.5, 0, 0)", "distance_to_the_next_valence_band_eV": 0.7}, "ground_state": {"method": "r²SCAN+rVV10", "program": "dft", "energy_above_hull_meV_per_atom": 137, "magnetic_order": "none"}, "notes_on_the_results": {"notes": ["Electrons, whose edge lies at the zone-boundary point k = (0.5, 0, 0): 0.33 mₑ along b, 0.36 along c and 570 normal to the bc plane, with a harmonic mean of 0.51. Within the layers the mass runs from 0.33 mₑ along b to 0.36 along c, with a harmonic mean of 0.34. Their density-of-states mass, with all bands and valleys, is 1.06 mₑ. At the edge's own wavevector, the next band lies 0.34 eV higher. Among the states within 0.1 eV of the edge, that vertical distance falls to about 0.31 eV.", "Holes, whose edge lies at the zone-boundary point k = (0.5, 0, 0): 0.42 mₑ along c, 0.44 along b and 160 normal to the bc plane, with a harmonic mean of 0.64. Within the layers the mass runs from 0.42 mₑ along c to 0.44 along b, with a harmonic mean of 0.43. Their density-of-states mass, with all bands and valleys, is 1.18 mₑ. At the edge's own wavevector, the next band lies 0.82 eV lower. Among the states within 0.1 eV of the edge, that vertical distance falls to about 0.70 eV.", "With spin–orbit coupling the conduction bottom is at Γ, so the electrons' masses may differ from these."]}, "run_times": {"this_property": ["r²SCAN+rVV10 single point with band energies, 6 runs (58 atoms, 12 k-points): from 17 s (bands at 26 k-points) to 65 s (bands at 260 k-points) on 16 vCPUs (AMD EPYC), summing to 4.4 min.", "BoltzTraP2, band interpolation and Boltzmann transport (58 atoms, 3 bands, 679 irreducible k-points): 9 s on 4 vCPUs (Intel Xeon).", "Together these used 70 vCPU-minutes."]}}